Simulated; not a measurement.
{"material": "amorphous SiO₂/largely crystalline HfO₂ with an oxide layer of 50% Be and 50% Sn", "family": "dipole layers between amorphous silica and largely crystalline hafnia", "design": {"dopant": "Sn", "codopant": "Be", "share": 50}, "added_cations_1e14_per_cm2": {"Be": 3.63, "Sn": 3.63}, "method": "Learned potentials made this structure. NEP89 quenched the two films, and PET-MAD relaxed them, and then, with every mass set to 25 u, melted the middle of the stack at 5000 K, held it at 3200 K for 4.5 ps, cooled it to 1400 K in 9 ps and then to 100 K, and relaxed it. r²SCAN at 500 eV (PAW, Γ point, dipole correction) then relaxed it for up to 12 steps, towards 0.12 eV/Å. Atoms tagged 0 stayed where the potentials put them, and those tagged 2 moved as one body. The undoped stacks' and crystalline oxides' values were calculated beforehand in the DFT code, with the same PAW files. A threshold shift is the vacuum step of a blank, which is the same stack with a layer of HfO₂, less this stack's.", "check_against_measurements": "This method missed its check: for six elements, differences between mean shifts were 0.32 V off, where 0.25 was allowed and predicting no change gives 0.44. That supports a large change's direction, and not its size. The other quantities are unchecked. No measured shift was compared for Be. No measured shift was compared for Sn.", "limits": "There is no silicon channel, gate metal or fixed charge, and the layer was put at the interface by hand. The potentials have no explicit long-range electrostatics. PET-MAD's energies favour large dipoles more than r²SCAN's do, so it probably exaggerates differences between layers. The slab's free faces can set its gap. The melt's height is fixed by an assumed volume for each oxide, which the added thickness mostly repeats.", "note": "This is one small glass. Its step scatters from glass to glass by 0.6 to 1.2 V, depending on the layer, so only the mean of many is a prediction. A state's shares are as the DFT code divides it among the atoms, and another division would give other shares.", "zero_of_the_shifts": "The blank only adds HfO₂ to HfO₂, which should shift nothing, yet its vacuum step lies 0.26 ± 0.05 V from that of the stack with no layer, for an unknown cause. So the zero of these shifts is unsure by about that much, and those from the blank were mostly more negative than the measured ones.", "threshold_shift_of_all_cells_V": {"mean": -0.002, "standard_error": 0.074, "cells": 120, "mean_from_the_stack_with_no_layer": 0.257}, "r2SCAN": {"vacuum_step_hafnia_less_silica_eV": -0.437, "slab_gap_eV": 2.387, "highest_filled_state_shares": {"O": 0.96, "Si": 0.0, "Hf": 0.04, "Be": 0.0, "Sn": 0.0}, "lowest_empty_state_shares": {"O": 0.59, "Si": 0.01, "Hf": 0.07, "Be": 0.01, "Sn": 0.32}, "threshold_shift_V": -0.985, "largest_force_left_eV_per_angstrom": 0.066, "dopants": {"Be": {"effective_coordination_number": 3.06, "oxygen_bond_angstrom": 1.592, "share_of_its_oxygens_on_Si": 0.67, "share_of_its_oxygens_on_Hf": 0.67}, "Sn": {"effective_coordination_number": 4.57, "oxygen_bond_angstrom": 2.022, "share_of_its_oxygens_on_Si": 0.26, "share_of_its_oxygens_on_Hf": 0.79}}, "Si_O_Si_bridges": 42, "oxygens_on_one_Si": 14, "O_O_bonds": 0}, "structure_from_the_learned_potentials": {"cell_angstrom": [10.5, 10.5, 29.0], "elements": "O O Si O O O O O O Si Si O Si Si Si O O O Si O O O Si O O O Si Si O O Si O O O Si O Si O O Si O O O O O Si O Si O Si Si O O Si Si Si O O O O O Si O O O O Si Si O O O O Hf Hf O Hf O O Hf O Hf O O Hf Hf O Hf O Hf O O O O O O Hf O O O O O Hf O Hf O O Hf Hf O O Hf O O O O O O O O O Hf O O O O Hf O O Hf Hf Hf O O Hf O Hf Hf O O O O O Hf O Be O Sn Sn O Be O O O Be O O O Be O Sn O Sn O O", "tags": "10000100011111010100010000011110100100011101110110011100100100010010101011121212111122212122221111112211112121212221212212112212111122222222112211111111111111111111", "positions_angstrom": [[2.28, 9.27, 12.781], [2.27, 1.735, 8.675], [4.449, 5.534, 6.477], [8.019, 7.15, 5.485], [8.524, 3.012, 6.709], [9.765, 6.174, 10.737], [5.318, 6.712, 5.736], [0.569, 9.319, 8.925], [6.514, 10.289, 7.975], [2.806, 0.749, 9.852], [1.17, 9.362, 11.543], [5.951, 8.609, 10.105], [8.944, 0.323, 11.817], [0.46, 10.157, 16.368], [6.81, 8.898, 8.792], [8.035, 3.346, 10.946], [5.598, 1.404, 6.112], [8.351, 9.022, 9.399], [6.651, 0.181, 6.377], [6.735, 7.722, 7.682], [9.37, 0.597, 8.128], [3.882, 1.215, 13.329], [8.494, 4.187, 7.822], [1.124, 5.967, 8.6], [9.398, 8.479, 7.176], [2.342, 7.92, 7.454], [1.857, 1.486, 7.087], [9.52, 2.913, 10.365], [4.025, 1.413, 10.687], [10.069, 4.301, 13.176], [6.631, 3.888, 11.549], [7.057, 4.287, 8.522], [2.962, 3.406, 12.078], [2.818, 5.676, 6.383], [5.484, 4.293, 8.867], [1.149, 2.421, 13.454], [4.62, 2.615, 6.61], [8.17, 0.663, 5.94], [8.886, 5.684, 7.406], [6.565, 8.835, 11.609], [9.406, 6.979, 14.125], [3.621, 7.03, 13.068], [1.88, 10.378, 6.855], [5.744, 2.695, 12.334], [9.396, 1.286, 10.598], [0.832, 6.355, 10.305], [4.791, 5.529, 8.072], [1.253, 3.86, 12.436], [5.11, 9.274, 12.375], [1.972, 9.331, 8.088], [1.638, 6.504, 7.134], [0.422, 3.313, 11.064], [8.679, 1.292, 13.131], [3.747, 8.605, 13.122], [9.27, 1.555, 6.805], [6.573, 7.714, 6.063], [1.293, 7.891, 10.809], [0.367, 1.914, 6.528], [4.869, 4.063, 5.877], [5.472, 4.344, 10.472], [4.868, 2.918, 8.211], [9.285, 6.987, 6.523], [3.149, 9.836, 9.08], [7.406, 7.635, 12.188], [9.59, 3.572, 8.85], [6.321, 9.27, 5.59], [4.103, 2.285, 12.07], [9.541, 9.507, 8.432], [1.652, 0.273, 10.887], [3.066, 2.214, 6.29], [1.692, 5.494, 11.469], [0.346, 6.641, 6.132], [2.287, 1.188, 14.728], [8.306, 5.96, 19.13], [0.764, 0.432, 17.786], [3.013, 0.772, 21.978], [6.55, 0.419, 19.856], [8.262, 9.864, 21.499], [4.408, 2.855, 16.807], [6.511, 7.459, 23.513], [6.829, 0.228, 16.283], [6.376, 2.324, 16.554], [8.62, 5.888, 17.175], [7.697, 3.974, 16.478], [10.012, 6.02, 21.989], [3.008, 4.645, 23.463], [8.266, 3.355, 23.086], [9.587, 3.045, 16.31], [4.764, 8.606, 23.083], [4.068, 7.353, 16.513], [1.264, 7.136, 21.697], [4.761, 1.89, 21.693], [4.763, 7.138, 21.695], [3.01, 9.896, 23.446], [2.323, 2.804, 15.868], [8.238, 9.922, 19.371], [3.041, 9.602, 18.382], [8.352, 0.513, 17.559], [0.184, 0.825, 15.217], [5.828, 4.731, 17.444], [10.011, 7.458, 23.512], [3.013, 6.019, 21.989], [2.831, 0.977, 19.854], [1.385, 5.012, 19.027], [5.489, 10.03, 17.599], [7.106, 5.83, 15.276], [6.512, 6.022, 21.986], [9.738, 2.612, 14.324], [10.016, 2.205, 23.506], [6.39, 5.744, 19.822], [8.263, 8.609, 23.084], [7.226, 8.817, 15.805], [8.268, 4.614, 21.506], [1.267, 1.889, 21.687], [1.258, 9.861, 21.499], [4.797, 2.513, 18.801], [6.515, 9.901, 23.455], [1.112, 5.689, 17.093], [4.768, 9.862, 21.5], [10.017, 4.648, 23.464], [9.715, 2.191, 18.299], [3.012, 2.202, 23.513], [8.232, 7.999, 18.93], [10.022, 8.875, 16.411], [4.758, 4.612, 21.507], [4.762, 3.355, 23.088], [1.918, 5.011, 13.784], [6.513, 4.648, 23.457], [3.778, 9.328, 16.582], [4.756, 4.581, 19.351], [8.668, 7.473, 15.849], [3.133, 5.7, 19.858], [8.261, 7.138, 21.695], [10.014, 0.77, 21.98], [6.512, 2.208, 23.509], [1.263, 8.605, 23.084], [6.512, 0.773, 21.981], [3.015, 7.456, 23.515], [10.012, 9.899, 23.454], [8.264, 1.889, 21.693], [1.948, 9.78, 15.744], [8.313, 3.651, 18.468], [1.265, 3.354, 23.085], [1.263, 4.61, 21.504], [1.959, 0.143, 18.826], [7.752, 3.079, 14.528], [8.75, 6.1, 12.506], [2.216, 4.802, 15.781], [3.272, 4.316, 17.806], [5.051, 0.075, 13.72], [6.352, 0.665, 14.315], [10.184, 5.896, 19.775], [10.138, 9.699, 12.039], [7.174, 1.848, 13.719], [4.212, 9.372, 14.505], [7.07, 5.055, 12.532], [0.759, 3.195, 18.862], [2.555, 5.991, 12.74], [3.919, 0.967, 16.124], [5.324, 6.029, 15.946], [9.673, 0.766, 19.809], [4.649, 0.419, 19.309], [7.456, 10.201, 11.652], [4.2, 4.52, 15.316]]}, "structure_after_r2SCAN": {"cell_angstrom": [10.5, 10.5, 29.0], "elements": "O O Si O O O O O O Si Si O Si Si Si O O O Si O O O Si O O O Si Si O O Si O O O Si O Si O O Si O O O O O Si O Si O Si Si O O Si Si Si O O O O O Si O O O O Si Si O O O O Hf Hf O Hf O O Hf O Hf O O Hf Hf O Hf O Hf O O O O O O Hf O O O O O Hf O Hf O O Hf Hf O O Hf O O O O O O O O O Hf O O O O Hf O O Hf Hf Hf O O Hf O Hf Hf O O O O O Hf O Be O Sn Sn O Be O O O Be O O O Be O Sn O Sn O O", "tags": "10000100011111010100010000011110100100011101110110011100100100010010101011121212111122212122221111112211112121212221212212112212111122222222112211111111111111111111", "positions_angstrom": [[2.248, 9.222, 12.75], [2.27, 1.735, 8.675], [4.449, 5.534, 6.477], [8.019, 7.15, 5.485], [8.524, 3.012, 6.709], [9.751, 6.187, 10.703], [5.318, 6.712, 5.736], [0.569, 9.319, 8.925], [6.514, 10.289, 7.975], [2.804, 0.746, 9.849], [1.148, 9.347, 11.515], [5.925, 8.606, 10.08], [8.917, 0.306, 11.775], [0.34, 10.176, 16.246], [6.81, 8.898, 8.792], [8.007, 3.311, 10.921], [5.598, 1.404, 6.112], [8.35, 9.02, 9.393], [6.651, 0.181, 6.377], [6.735, 7.722, 7.682], [9.37, 0.597, 8.128], [3.82, 1.215, 13.265], [8.494, 4.187, 7.822], [1.124, 5.967, 8.6], [9.398, 8.479, 7.176], [2.342, 7.92, 7.454], [1.857, 1.486, 7.087], [9.506, 2.901, 10.355], [4.027, 1.422, 10.656], [10.005, 4.339, 13.093], [6.613, 3.882, 11.523], [7.057, 4.287, 8.522], [2.946, 3.426, 12.041], [2.818, 5.676, 6.383], [5.484, 4.293, 8.867], [1.097, 2.454, 13.388], [4.62, 2.615, 6.61], [8.17, 0.663, 5.94], [8.886, 5.684, 7.406], [6.532, 8.835, 11.586], [9.358, 6.999, 14.075], [3.625, 6.997, 13.059], [1.88, 10.378, 6.855], [5.716, 2.697, 12.302], [9.394, 1.271, 10.568], [0.816, 6.357, 10.281], [4.791, 5.529, 8.072], [1.23, 3.887, 12.394], [5.072, 9.263, 12.342], [1.972, 9.331, 8.088], [1.638, 6.504, 7.134], [0.411, 3.314, 11.027], [8.637, 1.278, 13.07], [3.719, 8.58, 13.092], [9.27, 1.555, 6.805], [6.573, 7.714, 6.063], [1.288, 7.887, 10.772], [0.367, 1.914, 6.528], [4.869, 4.063, 5.877], [5.448, 4.351, 10.462], [4.868, 2.918, 8.211], [9.285, 6.987, 6.523], [3.149, 9.836, 9.08], [7.377, 7.64, 12.157], [9.59, 3.572, 8.85], [6.321, 9.27, 5.59], [4.078, 2.301, 12.036], [9.541, 9.507, 8.432], [1.654, 0.264, 10.885], [3.066, 2.214, 6.29], [1.688, 5.492, 11.417], [0.346, 6.641, 6.132], [2.212, 1.19, 14.648], [8.063, 6.072, 18.994], [0.603, 0.463, 17.66], [2.765, 0.891, 21.79], [6.337, 0.551, 19.68], [8.014, 9.982, 21.311], [4.292, 2.887, 16.661], [6.263, 7.577, 23.324], [6.646, 0.24, 16.161], [6.24, 2.351, 16.402], [8.432, 5.924, 17.067], [7.564, 3.993, 16.356], [9.764, 6.138, 21.801], [2.76, 4.764, 23.274], [8.018, 3.474, 22.897], [9.493, 3.098, 16.196], [4.516, 8.725, 22.895], [3.909, 7.307, 16.343], [1.016, 7.254, 21.508], [4.513, 2.009, 21.504], [4.515, 7.256, 21.506], [2.762, 10.015, 23.258], [2.228, 2.812, 15.771], [8.009, 10.014, 19.204], [2.844, 9.592, 18.286], [8.182, 0.558, 17.381], [0.093, 0.847, 15.098], [5.676, 4.766, 17.271], [9.763, 7.576, 23.324], [2.765, 6.138, 21.801], [2.62, 1.051, 19.66], [1.129, 5.125, 18.896], [5.341, 10.003, 17.518], [7.002, 5.861, 15.111], [6.264, 6.141, 21.798], [9.67, 2.638, 14.241], [9.768, 2.324, 23.317], [6.132, 5.873, 19.638], [8.015, 8.728, 22.896], [7.082, 8.832, 15.692], [8.02, 4.733, 21.318], [1.019, 2.008, 21.499], [1.01, 9.98, 21.31], [4.596, 2.586, 18.646], [6.267, 10.02, 23.267], [0.896, 5.721, 16.93], [4.52, 9.981, 21.312], [9.769, 4.766, 23.275], [9.578, 2.252, 18.154], [2.764, 2.321, 23.324], [8.017, 8.087, 18.741], [9.898, 8.901, 16.287], [4.51, 4.73, 21.318], [4.514, 3.474, 22.899], [1.839, 5.033, 13.719], [6.265, 4.767, 23.269], [3.64, 9.282, 16.524], [4.53, 4.685, 19.172], [8.536, 7.507, 15.759], [2.893, 5.797, 19.667], [8.013, 7.257, 21.506], [9.766, 0.889, 21.791], [6.264, 2.327, 23.32], [1.015, 8.724, 22.895], [6.264, 0.891, 21.792], [2.767, 7.574, 23.327], [9.764, 10.018, 23.266], [8.016, 2.008, 21.504], [1.841, 9.794, 15.658], [8.136, 3.649, 18.317], [1.017, 3.473, 22.897], [1.015, 4.729, 21.316], [1.758, 0.138, 18.713], [7.679, 3.077, 14.415], [8.733, 6.097, 12.466], [2.12, 4.827, 15.724], [3.116, 4.418, 17.606], [4.974, 0.078, 13.641], [6.281, 0.67, 14.188], [9.945, 6.01, 19.612], [10.112, 9.683, 11.993], [7.123, 1.842, 13.618], [4.156, 9.382, 14.46], [7.049, 5.074, 12.465], [0.593, 3.284, 18.736], [2.546, 5.972, 12.697], [3.834, 0.955, 16.04], [5.203, 6.032, 15.726], [9.46, 0.831, 19.642], [4.436, 0.488, 19.154], [7.424, 10.199, 11.592], [4.093, 4.505, 15.142]]}, "run_times": ["melt and quench of 2 cells with the learned potential PET-MAD, 64 runs (164 atoms): 2,167 to 7,486 s each on 4 vCPUs (AMD EPYC, Intel Xeon).", "r²SCAN relaxation, 128 runs (164 atoms): 135 to 988 s each on 16 vCPUs (AMD EPYC, Intel Xeon).", "HSE06 single point, 4 runs (164 atoms): 730 to 1,393 s each on 16 vCPUs (AMD EPYC, Intel Xeon)."]}